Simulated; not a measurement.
{"formula": "La2CuMnO6", "space_group": "C2/m", "property": "quasiparticle band gap", "method": {"name": "G₀W₀ from r²SCAN, without phonons or spin–orbit coupling", "program": "VASP 6.6.1", "known_error": "In our tests on 16 magnetic insulators of 3d metals, G₀W₀ from r²SCAN missed the measured gap, mostly an optical one, by 0.35 eV on average and by 1.1 at worst, and was usually too narrow, but in one more, which r²SCAN leaves nearly without a gap, it was 2.3 eV too narrow."}, "notes": ["The remaining notes are on the crystal's structure and ground state.", "r²SCAN+U can choose the wrong magnetic order, or give one to a crystal that really has none."], "caution": "The crystal's structure or ground state is in some doubt; see the notes after the results.", "values": {"band_gap_eV": null}, "structure": {"cell": {"a": 9.728, "b": 5.364, "c": 5.434, "beta": 123.65}, "sites": [["La", "4i", 0.2514, 0, 0.7604], ["Cu", "2a", 0, 0, 0], ["Mn", "2d", 0, 0.5, 0.5], ["O", "4i", 0.2716, 0, 0.3449], ["O", "8j", 0.0422, 0.2522, 0.7885]], "relaxed_in": "r²SCAN+U (U = 1.7 eV on Mn)", "starting_structure": "a calculated one from the Alexandria database"}, "ground_state": {"method": "r²SCAN+U", "program": "our DFT code", "energy_above_hull_meV_per_atom": 0, "band_gap_eV": 0.38, "magnetic_order": "antiferromagnetic"}, "notes_on_the_results": {"notes": ["G₀W₀ gives no result, since VASP's run in r²SCAN ended with no gap, and so would screen the crystal as a metal.", "The remaining notes are on the crystal's structure and ground state.", "The crystal's relaxation began in space group R-3 with 10 atoms in the primitive cell, and didn't keep that symmetry.", "The crystal has moments on Cu, which has no U, and in our tests on such compounds the gap in r²SCAN+U was typically a third of HSE06's."]}, "run_times": {"this_property": ["VASP, ground state for G₀W₀, unfinished (20 atoms, 2×2×2 k-mesh): 5.8 min on 16 vCPUs (AMD EPYC)."]}}